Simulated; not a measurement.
{"formula": "Ti4IrZn3", "space_group": "P4/mmm", "property": "Mössbauer parameters", "of": {"nucleus": "193Ir"}, "method": {"name": "r²SCAN", "program": "dft", "known_error": "These runs use the DFT code's usual PAW data, as the ground state did."}, "notes": ["The hyperfine field rests on the calculated magnetic order, leaves out its orbital and dipolar parts, which can be as large, and isn't given as a value. It has hardly been tested at this nucleus, and may be several times off.", "Spin–orbit coupling is left out, which can move the gradients at and beside Ir. In our tests it moved some heavy elements' by next to nothing, and Bi's in Bi₂Se₃ by over half.", "The gradients are those of the magnetic state, whose order, uneven filling of the orbitals or slight distortion can give a site a gradient or an asymmetry that the structure's symmetry forbids."], "caution": "The crystal's structure or ground state is in some doubt; see the notes after the results.", "values": {"sites": {"Ir": {"isomer_shift_mm_per_s": 2.02, "quadrupole_splitting_mm_per_s": -0.04, "Vzz_1e21_V_per_m2": -0.25, "asymmetry": 0, "Vzz_axis": "along c", "contact_hyperfine_field_T": null}}}, "structure": {"cell": {"a": 4.381, "c": 6.313}, "sites": [["Ti", "4i", 0, 0.5, 0.2474], ["Ir", "1a", 0, 0, 0], ["Zn", "1b", 0, 0, 0.5], ["Zn", "1c", 0.5, 0.5, 0], ["Zn", "1d", 0.5, 0.5, 0.5]], "relaxed_in": "r²SCAN", "starting_structure": "a calculated one from the Alexandria database"}, "ground_state": {"method": "r²SCAN", "program": "dft", "energy_above_hull_meV_per_atom": 60, "magnetic_order": "antiferromagnetic", "kind_of_order_is_decided_in_this_method": false}, "notes_on_the_results": {"notes": ["The parameters are for atoms at rest. Velocities are for the γ ray of 73 keV. The splitting has the sign of eQVzz, for the ground level's tabulated quadrupole moment Q of +751 mb (Stone, IAEA, INDC(NDS)-0833, 2021).", "At Ir, a coarser mesh of k-points changes the quadrupole splitting by 0.01 mm/s.", "At Ir the calculation gives a contact hyperfine field of zero.", "By Löwdin's projections in the DFT code, Ir's d orbitals hold 8.01 electrons, and dxy + dx²−y² − (dxz + dyz)/2 − dz² is +0.01, with z along the axis of Vzz. These counts move charge from anions to cations, so they compare only between sites with like neighbours, and to about 0.03 electron. A positive imbalance makes Vzz more positive, but uneven p orbitals, which aren't counted, often outweigh it.", "The isomer shift is against Ir metal, from the density at the nucleus by a straight line that is fitted to the measured shifts of 7 sites. So few sites make the known error itself unsure, and five of them are complex ions, which we calculated in salts of our own choice.", "The remaining notes are on the crystal's structure and ground state.", "The magnetic order is undecided, since the lowest states are too close to rank with confidence. Only some starts reach its moments, and DFT often gives such a metal moments that the real one lacks, so this one's may not be real."]}, "run_times": {"this_property": ["r²SCAN single point with electric field gradients (16 atoms, 768 k-points, spin-polarised): 56 s on 16 vCPUs (Intel Xeon).", "r²SCAN single point with electric field gradients on a coarser k-mesh as a check (16 atoms, 384 k-points, spin-polarised): 4.1 min on 4 vCPUs (Intel Xeon).", "r²SCAN single point (16 atoms, 384 k-points, spin-polarised): 31 s on 16 vCPUs (AMD EPYC).", "Together these used 40 vCPU-minutes."]}}